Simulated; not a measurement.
{"formula": "Ca6Sn2NS", "space_group": "Fm-3m", "property": "relaxed structure and formation energy", "method": {"name": "r²SCAN+rVV10", "program": "dft", "known_error": "On compounds with a large volume per atom in our tests, it missed measured formation enthalpies by 0.06 eV per atom and volumes by 1.7% on average. Its competing phases and elements may have used any of our builds. Put on one zero, their energies agreed within 0.13 meV per atom in nine of ten, but about one magnetic run in fifty ended in another state."}, "notes": ["A learned potential took the relaxation's first steps, and DFT finished it. No distortion of lower symmetry was looked for, except any that an order of spins or orbitals brings, so the crystal may be unstable against one.", "The values with spin–orbit coupling rest on a further run, with no atom moved. All the others leave it out.", "The hull is built from a list of measured and predicted phases of these elements, in the same method. Most of those were relaxed by a learned potential and then loosely by DFT, which in a few left the potential's cell as it was.", "The states at the Fermi level are averaged over about 0.1 eV.", "Our list of phases has no other structure of this formula, so none was compared."], "values": {"formation_energy_eV_per_atom": -1.216, "energy_above_hull_meV_per_atom": 29, "cohesive_energy_eV_per_atom": 4.02, "band_gap_eV": 0.0, "states_at_fermi_level_per_eV_per_atom": 0.57, "unenhanced_sommerfeld_coefficient_mJ_per_K2_per_mol_of_atoms": 1.35, "density_g_per_cm3": 3.36, "volume_Å3_per_atom": 25.93, "magnetic_order": "none", "formation_energy_with_spin_orbit_eV_per_atom": -1.217, "band_gap_with_spin_orbit_eV": 0.0, "states_at_fermi_level_with_spin_orbit_per_eV_per_atom": 0.53, "dimensions_of_bonding": 3, "is_polar": false, "nearest_neighbours_Å": {"Ca–N": 2.37, "Ca–S": 2.69, "Ca–Sn": 3.58}, "neighbours": {"Ca": "1 N at 2.37 Å, 1 S at 2.69 Å (N–Ca–S 180°), 4 Ca at 3.36 Å and 4 Sn at 3.58 Å", "Sn": "12 Ca at 3.58 Å [cuboctahedron]", "N": "6 Ca at 2.37 Å [NCa₆ octahedron]", "S": "6 Ca at 2.69 Å [SCa₆ octahedron]"}, "lowest_mixture_of_other_formulas": [{"formula": "Ca9Sn3N2", "space_group": "P-3m1", "share_of_atoms": 0.35, "formation_energy_eV_per_atom": -0.951, "structure_is_from": "Alexandria"}, {"formula": "Ca7Sn3N2", "space_group": "Cmmm", "share_of_atoms": 0.3, "formation_energy_eV_per_atom": -0.99, "structure_is_from": "Alexandria"}, {"formula": "CaS", "space_group": "Fm-3m", "share_of_atoms": 0.2, "formation_energy_eV_per_atom": -2.485, "structure_is_from": "the Materials Project"}, {"formula": "Ca2Sn", "space_group": "Pnma", "share_of_atoms": 0.15, "formation_energy_eV_per_atom": -0.78, "structure_is_from": "the Materials Project"}], "energy_above_that_mixture_meV_per_atom": 29}, "structure": {"cell": {"a": 10.122}, "sites": [["Ca", "24e", 0.2346, 0, 0], ["Sn", "8c", 0.25, 0.25, 0.25], ["N", "4a", 0, 0, 0], ["S", "4b", 0.5, 0.5, 0.5]], "relaxed_in": "r²SCAN+rVV10", "before_relaxation": {"source": "a calculated one from the Alexandria database", "space_group": "Fm-3m", "cell": {"a": 10.209}, "sites": [["Ca", "24e", 0.2347, 0, 0], ["Sn", "8c", 0.25, 0.25, 0.25], ["N", "4a", 0, 0, 0], ["S", "4b", 0.5, 0.5, 0.5]]}}, "notes_on_the_results": {"notes": ["The formation energy is relative to fcc Ca, grey Sn, N₂ molecules and orthorhombic S₈.", "Weak moments appear on a coarse mesh of k-points, but not on the finest."]}, "run_times": {"relaxation_and_ground_state": ["The learned potential PET-MAD, first guess at the structure, which DFT may not use (10 atoms): 11 s on 4 vCPUs (AMD EPYC).", "r²SCAN+rVV10 single point, 9 runs (10 atoms): from 9 s (5×5×5 k-mesh, light settings) to 20 s (5×5×5 k-mesh, spin-polarised, light settings) on 4 vCPUs (AMD EPYC), summing to 2.2 min.", "r²SCAN+rVV10 single point, 2 runs (20 atoms, 64 k-points, spin-polarised, light settings): 13 to 15 s each on 16 vCPUs (AMD EPYC).", "r²SCAN+rVV10 relaxation (10 atoms, 5×5×5 k-mesh, spin-polarised, 5 steps): 12 s on 16 vCPUs (AMD EPYC).", "r²SCAN+rVV10 single point with band energies (10 atoms, 6×6×6 k-mesh, bands at 47 k-points): 9 s on 16 vCPUs (AMD EPYC).", "r²SCAN+rVV10 single point with density of states (10 atoms, 4×4×4 k-mesh, 8×8×8 k-mesh for the density of states): 14 s on 4 vCPUs (AMD EPYC).", "r²SCAN+rVV10+SOC single point with density of states (10 atoms, 4×4×4 k-mesh, 8×8×8 k-mesh for the density of states): 9 s on 16 vCPUs (AMD EPYC).", "Together these used 26 vCPU-minutes."]}}